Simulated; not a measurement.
{"formula": "BaGa4Se7", "space_group": "Pc", "property": "relaxed structure and ground state", "method": {"name": "LAK", "program": "VASP 6.6.1", "in_general": "The crystal is relaxed with density functional theory in VASP, a plane-wave PAW code, using LAK, a meta-GGA functional, with spin. DFT starts from a learned potential's guess (PET-MAD or PET-OMat) where that lies near the starting structure, and from the starting structure too where the guess goes far. A few collinear magnetic orders are tried wherever a moment survives, and the relaxation keeps the starting symmetry unless such an order lowers it. All this is at 0 K, for perfectly ordered crystals, without zero-point energy, spin–orbit coupling, a Hubbard U or long-range dispersion forces. VASP gives the energies, forces and stresses, and our own optimiser moves the atoms and the cell, with the stress corrected for the finite cutoff."}, "structure": {"cell": {"a": 7.803, "b": 6.684, "c": 15.109, "beta": 120.96}, "sites": [["Ba", "2a", 0, 0.1364, 0], ["Ga", "2a", 0.0715, 0.356, 0.32], ["Ga", "2a", 0.3289, 0.1285, 0.8236], ["Ga", "2a", 0.5499, 0.3443, 0.3018], ["Ga", "2a", 0.5673, 0.4815, 0.0451], ["Se", "2a", 0.2374, 0.4137, 0.5021], ["Se", "2a", 0.2341, 0.4692, 0.739], ["Se", "2a", 0.4552, 0.0211, 0.2221], ["Se", "2a", 0.5687, 0.1312, 0.0062], ["Se", "2a", 0.7424, 0.4707, 0.7378], ["Se", "2a", 0.7724, 0.3591, 0.486], ["Se", "2a", 1.0049, -0.0073, 0.777]], "relaxed_in": "LAK", "starting_structure": "a measured one from the Crystallography Open Database", "before_relaxation": {"space_group": "Pc", "cell": {"a": 7.625, "b": 6.511, "c": 14.702, "beta": 121.24}, "sites": [["Ba", "2a", 0, 0.1465, 0], ["Ga", "2a", 0.0712, 0.3417, 0.3184], ["Ga", "2a", 0.3265, 0.1368, 0.8212], ["Ga", "2a", 0.5567, 0.3341, 0.3055], ["Ga", "2a", 0.5639, 0.4928, 0.0464], ["Se", "2a", 0.2354, 0.3901, 0.5042], ["Se", "2a", 0.2345, 0.4822, 0.7367], ["Se", "2a", 0.4666, 0.008, 0.2231], ["Se", "2a", 0.558, 0.1367, 0.0075], ["Se", "2a", 0.747, 0.4693, 0.7423], ["Se", "2a", 0.7815, 0.3494, 0.4932], ["Se", "2a", 0.9936, 0.0052, 0.7657]]}}, "values": {"volume_Å3_per_atom": 28.16, "density_g_per_cm3": 4.76, "formation_energy_eV_per_atom": -1.031, "band_gap_eV": 2.28, "least_direct_gap_eV": 2.28, "magnetic_order": "none"}, "measured": ["Measured at 93 K: a = 7.625 Å, b = 6.511 Å, c = 14.702 Å and β = 121.24° (Yao et al., Inorganic Chemistry, 2010; COD 4316718). The relaxed volume is 8.3% larger. In the measured cell, the relaxed fractional coordinates put every atom within 0.17 Å of its measured place."], "notes_on_the_results": {"notes": ["Relaxed BaGa₄Se₇: space group Pc, 24 atoms in the primitive cell, 28.16 Å³ per atom, 4.76 g/cm³", "Neighbours: Ba has 9 Se at 3.42 to 4.11 Å [2 more Se at 4.25 to 4.30 Å]. Ga1, Ga2, Ga3 and Ga4 have 4 Se at 2.39 to 2.53 Å [GaSe₄ tetrahedron, angles 98 to 126°]. Se1 has 2 Ga at 2.39 and 2.41 Å (103° apart) and 2 Ba at 3.52 and 4.11 Å. Se2 and Se5 have 3 Ga at 2.46 to 2.53 Å and 1 Ba at 4.07 Å. Se3, Se4 and Se7 have 2 Ga at 2.40 to 2.42 Å (100 to 104° apart) and 1 Ba at 3.42 to 3.52 Å. Se6 has 2 Ga at 2.41 and 2.44 Å (103° apart) and 2 Ba at 3.71 and 3.77 Å. The shortest Ga–Ga distance is 3.70 Å.", "Formation energy: −1.031 eV per atom, from bcc Ba (space group Im-3m), α-Ga (space group Cmce) and trigonal Se (space group P3_121).", "Magnetism: no moments survive from a start with parallel spins.", "Band gap (LAK): 2.28 eV, direct, at Γ."]}, "run_times": {"this_calculation": ["The learned potential PET-MAD, first guess at the structure, which DFT may not use (24 atoms): 13 s on 4 vCPUs (AMD EPYC).", "VASP, LAK single point (24 atoms, 8 k-points, spin-polarised, light settings): 17 min on 4 vCPUs (Intel Xeon).", "VASP, LAK single point (24 atoms, 36 k-points): 8.3 min on 16 vCPUs (AMD EPYC).", "The learned potential PET-OMat, finite-difference Hessian to precondition DFT's relaxation (24 atoms): 15 s on 4 vCPUs (AMD EPYC).", "VASP, LAK relaxation (24 atoms, 8 k-points, 15 steps): 43 min on 16 vCPUs (AMD EPYC).", "VASP, LAK single point with band energies (24 atoms, 18 k-points, bands at 47 k-points): 22 min on 16 vCPUs (AMD EPYC).", "Together these used 21 vCPU-hours."]}}